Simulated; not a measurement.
{"formula": "CaCuP2", "space_group": "Cmcm", "property": "electric field gradients and quadrupole couplings", "method": {"name": "r²SCAN", "program": "dft", "known_error": "In our tests on 74 crystals, 83 quadrupole couplings of various elements lay typically 10% from the measured ones, and within 25% four times in five, though small ones can be far off."}, "notes": ["The gradients are for atoms at rest. Vzz is the tensor's principal value of largest size. A coupling is the size of eQVzz/h, for the isotope's tabulated quadrupole moment Q (Stone, IAEA, INDC(NDS)-0833, 2021). A site's number counts its element's sites in the structure's order."], "caution": "Some of these results are doubtful; see the notes after them.", "structure": {"cell": {"a": 4.119, "b": 15.545, "c": 4.339}, "sites": [["Ca", "4c", 0, 0.1045, 0.25], ["Cu", "4c", 0, 0.322, 0.25], ["P", "4c", 0, 0.4704, 0.25], ["P", "4c", 0, 0.7471, 0.25]], "relaxed_in": "r²SCAN", "starting_structure": "a calculated one from the Alexandria database"}, "values": {"sites": {"Ca": {"Vzz_1e21_V_per_m2": 1.22, "asymmetry": 0.03, "isotope": "43Ca", "quadrupole_coupling_size_MHz": 1.2, "highest_NQR_line_MHz": 0.258}, "Cu": {"Vzz_1e21_V_per_m2": 2.22, "asymmetry": 0.93, "Vzz_axis": "along c", "isotope": "63Cu", "quadrupole_coupling_size_MHz": 11.8, "highest_NQR_line_MHz": 6.7}, "P1": {"Vzz_1e21_V_per_m2": 11.4, "asymmetry": 0.11}, "P2": {"Vzz_1e21_V_per_m2": -7.85, "asymmetry": 0.33}}}, "ground_state": {"method": "r²SCAN", "program": "dft", "energy_above_hull_meV_per_atom": 121, "magnetic_order": "none"}, "notes_on_the_results": {"notes": ["At Cu, a coarser mesh of k-points changes the gradient by 7%.", "By Löwdin's projections, Cu's d orbitals hold 9.66 electrons, and dxy + dx²−y² − (dxz + dyz)/2 − dz² is +0.02, with z along the axis of Vzz. These counts move charge from anions to cations, so they compare only between sites with like neighbours, and to about 0.03 electron. A positive imbalance makes Vzz more positive, but uneven p orbitals, which aren't counted, often outweigh it.", "At Ca, P1 and P2, a coarser mesh of k-points may change the gradient by up to a quarter, or by 0.04 × 10²¹ V/m² where it is small.", "Where the asymmetry is near 1, Vzz's sign and axis say little."]}, "run_times": {"this_property": ["r²SCAN single point with electric field gradients, 2 runs (8 atoms): 13 s (2,940 k-points) and 16 s (1,280 k-points) on 16 vCPUs.", "r²SCAN single point (8 atoms, 672 k-points): 27 s on 4 vCPUs (AMD EPYC).", "Together these used 9.5 vCPU-minutes."]}}